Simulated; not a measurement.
{"formula": "YNb2Ga4", "space_group": "I4/mmm", "property": "relaxed structure and formation energy", "method": {"name": "r²SCAN", "program": "dft", "known_error": "On alloys and other crystals with few anions or none in our tests, it missed measured formation enthalpies by 0.05 eV per atom and volumes by 1.5% on average. Its competing phases and elements may have used one too. Put on one zero, their energies agreed within 0.13 meV per atom in nine of ten, but about one magnetic run in fifty ended in another state."}, "notes": ["A learned potential took the relaxation's first steps, and DFT finished it. No distortion of lower symmetry was looked for, except any that an order of spins or orbitals brings, so the crystal may be unstable against one.", "The hull is built from a list of measured and predicted phases of these elements, in the same method. Most of those were relaxed by a learned potential and then loosely by DFT, which in a few left the potential's cell as it was.", "In our tests the cohesive energies of 22 transition metals missed by 0.4 eV per atom on average, and a compound carries its elements' errors in proportion.", "The states at the Fermi level are averaged over about 0.1 eV.", "The formation energy is relative to hcp Y (ferromagnetic in r²SCAN, unlike the real metal; the moments lower that metal by about 40 meV per Y atom), bcc Nb and α-Ga.", "Our list of phases has no other structure of this formula, so none was compared."], "values": {"formation_energy_eV_per_atom": -0.547, "energy_above_hull_meV_per_atom": 26, "cohesive_energy_eV_per_atom": 4.6, "band_gap_eV": 0.0, "states_at_fermi_level_per_eV_per_atom": 0.37, "unenhanced_sommerfeld_coefficient_mJ_per_K2_per_mol_of_atoms": 0.87, "density_g_per_cm3": 7.32, "volume_Å3_per_atom": 17.95, "magnetic_order": "none", "dimensions_of_bonding": 3, "is_polar": false, "nearest_neighbours_Å": {"Ga–Ga": 2.62, "Nb–Nb": 2.78, "Y–Ga": 2.9}, "neighbours": {"Y": "12 Ga (4 at 2.90 and 8 at 3.34 Å) and 8 Nb at 3.64 Å", "Nb": "2 Nb at 2.78 Å, 8 Ga at 2.80 Å and 4 Y at 3.64 Å", "Ga": "4 Ga (2 at 2.62 and 2 at 2.97 Å), 4 Nb at 2.80 Å and 3 Y (1 at 2.90 and 2 at 3.34 Å)"}, "lowest_mixture_of_other_formulas": [{"formula": "YGa2", "space_group": "P6/mmm", "share_of_atoms": 0.429, "formation_energy_eV_per_atom": -0.773, "structure_is_from": "the Materials Project"}, {"formula": "Nb3Ga2", "space_group": "P4/mbm", "share_of_atoms": 0.357, "formation_energy_eV_per_atom": -0.449, "structure_is_from": "the Materials Project"}, {"formula": "NbGa2", "space_group": "Pnma", "share_of_atoms": 0.214, "formation_energy_eV_per_atom": -0.378, "structure_is_by_analogy": true}], "energy_above_that_mixture_meV_per_atom": 26}, "structure": {"cell": {"a": 6.722, "c": 5.562}, "sites": [["Y", "2a", 0, 0, 0], ["Nb", "4d", 0, 0.5, 0.25], ["Ga", "8h", 0.3053, 0.3053, 0]], "relaxed_in": "r²SCAN", "before_relaxation": {"source": "a calculated one, made by putting other elements into a structure from the Materials Project or the Crystallography Open Database and relaxing it with the learned potential PET-OMat", "space_group": "I4/mmm", "cell": {"a": 6.794, "c": 5.55}, "sites": [["Y", "2a", 0, 0, 0], ["Nb", "4d", 0, 0.5, 0.25], ["Ga", "8h", 0.3038, 0.3038, 0]]}}, "notes_on_the_results": {"notes": ["The relaxed crystal is itself among the listed phases, one from Alexandria.", "No lower state came from starting with parallel or opposed spins."]}, "run_times": {"relaxation_and_ground_state": ["The learned potential PET-MAD, first guess at the structure, which DFT may not use (7 atoms): 13 s on 4 vCPUs (AMD EPYC).", "r²SCAN single point, 10 runs: from 4 s (7 atoms, 256 k-points, light settings) to 19 s (7 atoms, 256 k-points, spin-polarised, light settings) on 4 vCPUs, summing to 1.8 min.", "r²SCAN single point (14 atoms, 128 k-points, spin-polarised, light settings): 12 s on 16 vCPUs (AMD EPYC).", "r²SCAN relaxation, 2 runs (7 atoms): 16 s (9×9×9 k-mesh, 4 steps) and 24 s (7×7×7 k-mesh, 5 steps) on 4 vCPUs.", "r²SCAN single point with band energies (7 atoms, 7×7×7 k-mesh, bands at 163 k-points): 8 s on 4 vCPUs (AMD EPYC 9R45).", "Together these used 14 vCPU-minutes."]}}